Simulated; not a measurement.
{"formula": "CsBaAs", "space_group": "Pnma", "property": "spin–orbit splittings at the band edges", "method": {"name": "r²SCAN with spin–orbit coupling", "program": "dft", "known_error": "In our tests on 11 semiconductors with no atom heavier than tellurium, r²SCAN's split-off energies were typically 5% under the measured ones (in Carrier and Wei, arXiv:cond-mat/0403409), while its gaps are usually too narrow, and its spin splittings have had only one test against measurement (Sakano et al., arXiv:1205.3005)."}, "notes": ["The bands, and so the gap, were made self-consistent with spin–orbit coupling, with no atom moved.", "The crystal has an inversion, which with time reversal keeps every level twofold, so no band's spins are split.", "The remaining notes are on the crystal's structure and ground state.", "The gap in r²SCAN+rVV10 is typically 20 to 30% too narrow, by our tests."], "values": {"r²SCAN_gap_without_the_coupling_eV": 1.59, "r²SCAN_gap_with_the_coupling_eV": 1.59, "valence_top_at": "Γ", "conduction_bottom_at": "Γ", "valence_spin_splitting_meV": 0, "valence_spin_splitting_coefficient_α_eV_Å": 0, "conduction_spin_splitting_meV": 0, "conduction_spin_splitting_coefficient_α_eV_Å": 0}, "structure": {"cell": {"a": 9.326, "b": 5.536, "c": 9.364}, "sites": [["Cs", "4c", 0.0109, 0.25, 0.1673], ["Ba", "4c", 0.1533, 0.25, 0.585], ["As", "4c", 0.303, 0.25, 0.8993]], "relaxed_in": "r²SCAN+rVV10", "starting_structure": "a calculated one from the Open Quantum Materials Database"}, "ground_state": {"method": "r²SCAN+rVV10", "program": "dft", "energy_above_hull_meV_per_atom": 0, "magnetic_order": "none"}, "notes_on_the_results": {"notes": ["Without the coupling, neither edge is a threefold level that lies clear of the other bands, so no split-off energy is given."]}, "run_times": {"this_property": ["r²SCAN single point, 2 runs (12 atoms): 12 s (24 k-points) and 23 s (90 k-points) on 4 vCPUs (AMD EPYC).", "r²SCAN single point with band energies, 2 runs (12 atoms, 24 k-points): 14 s (bands at 4 k-points) and 15 s (bands at 35 k-points) on 4 vCPUs (AMD EPYC).", "r²SCAN+SOC single point with band energies (12 atoms, 24 k-points, with a search for the band edges over many further k-points): 20 s on 16 vCPUs (AMD EPYC).", "Together these used 9.6 vCPU-minutes."]}}